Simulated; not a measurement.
{"formula": "YCo3O6", "space_group": "C2/m", "property": "relaxed structure and formation energy", "method": {"name": "r²SCAN+U (U = 2.3 eV on Co)", "program": "dft", "known_error": "On oxides and halides with a U in our tests, it missed measured formation enthalpies by 0.03 eV per atom and volumes by 1% on average. Its competing phases and elements may have used any of our builds. Put on one zero, their energies agreed within 0.13 meV per atom in nine of ten, but about one magnetic run in fifty ended in another state."}, "notes": ["A learned potential took the relaxation's first steps, and DFT finished it. No distortion of lower symmetry was looked for, except any that an order of spins or orbitals brings, so the crystal may be unstable against one.", "The hull is built from a list of measured and predicted phases of these elements, in the same method. Most of those were relaxed by a learned potential and then loosely by DFT, which in a few left the potential's cell as it was.", "The energies of the metals with a U, and of O₂, F₂ and Cl₂, each have a shift that is fitted to measured formation enthalpies.", "A label such as Co1 counts that element's sites, in the structure's order.", "The formation energy is relative to hcp Y (ferromagnetic in r²SCAN, unlike the real metal; the moments lower that metal by about 40 meV per Y atom), Co's fitted energy and O₂'s fitted energy.", "Our list of phases has no other structure of this formula, so none was compared.", "In a compound of low-spin Fe, Co or Ni without moments, the gap in r²SCAN+U can be too wide as well as too narrow."], "values": {"formation_energy_eV_per_atom": -1.894, "energy_above_hull_meV_per_atom": 20, "band_gap_eV": 2.83, "gap_is_direct": false, "least_direct_gap_eV": 2.91, "density_g_per_cm3": 5.57, "volume_Å3_per_atom": 10.78, "magnetic_order": "none", "dimensions_of_bonding": 3, "is_polar": false, "nearest_neighbours_Å": {"Co–O": 1.91, "Y–O": 2.27}, "neighbours": {"Y": "6 O (4 at 2.27 and 2 at 2.28 Å) [YO₆ octahedron, angles 76 to 104°]", "Co1": "6 O (4 at 1.91 and 2 at 1.92 Å) [CoO₆ octahedron, angles 85 to 95°]", "Co2": "6 O (4 at 1.91 and 2 at 1.92 Å) [CoO₆ octahedron, angles 84 to 95°]", "O1": "3 Co (2 at 1.91 and 1 at 1.92 Å) and 1 Y at 2.28 Å", "O2": "3 Co (2 at 1.91 and 1 at 1.92 Å) and 1 Y at 2.27 Å"}, "shortest_distances_of_other_pairs_Å": {"Co–Co": 2.8, "Y–Co": 3.09}, "lowest_mixture_of_other_formulas": [{"formula": "Co3O4", "space_group": "Fd-3m", "share_of_atoms": 0.7, "formation_energy_eV_per_atom": -1.309, "structure_is_from": "the Materials Project"}, {"formula": "Y2O2(O2)", "space_group": "C2/m", "share_of_atoms": 0.3, "formation_energy_eV_per_atom": -3.329, "structure_is_by_analogy": true}], "energy_above_that_mixture_meV_per_atom": 20}, "structure": {"cell": {"a": 4.877, "b": 8.441, "c": 5.483, "beta": 107.16}, "sites": [["Y", "2a", 0, 0, 0], ["Co", "2d", 0, 0.5, 0.5], ["Co", "4h", 0, 0.1685, 0.5], ["O", "4i", 0.2269, 0, 0.6914], ["O", "8j", 0.2325, 0.335, 0.6935]], "relaxed_in": "r²SCAN+U (U = 2.3 eV on Co)", "before_relaxation": {"source": "a guess, made by putting other elements into another crystal's structure, and relaxing or resizing it with learned potentials", "space_group": "C2/m", "cell": {"a": 4.876, "b": 8.443, "c": 5.47, "beta": 107.26}, "sites": [["Y", "2a", 0, 0, 0], ["Co", "2d", 0, 0.5, 0.5], ["Co", "4h", 0, 0.1687, 0.5], ["O", "4i", 0.2269, 0, 0.6911], ["O", "8j", 0.2326, 0.3348, 0.6933]]}}, "notes_on_the_results": {"notes": ["Through its 6 O, Y shares edges with 6 Co, and corners with 6 Co. Through its 6 O, each Co shares edges with 2 Y and 6 Co, and corners with 2 Y.", "The relaxed crystal is itself among the listed phases, one built by analogy with a form of NaCo₃O₆.", "No lower state came from starting with parallel or opposed spins.", "Occupations of the d shells' natural orbitals, out of 1 for each spin, with U = 2.3 eV on Co: Co1, 0.99 × 3, 0.35, 0.32 in both spins; Co2, 0.99 × 3, 0.34, 0.33 in both spins.", "With parallel spins, the high-spin state, with moments of up to 3.0 μB, lies 75 meV per atom higher.", "The band gap is indirect, from a point near k = (0.14, 0.51, 0.38) to a point near k = (0.5, 0, −0.44). The least direct gap lies at a point near k = (0.44, 0, −0.49). Here k is in the reciprocal axes of the conventional cell."]}, "run_times": {"relaxation_and_ground_state": ["The learned potential PET-OMat, first guess at the structure, which DFT may not use (10 atoms): 10 s on 4 vCPUs (Intel Xeon).", "r²SCAN+U single point, 14 runs (10 atoms): from 6 s (63 k-points, light settings) to 76 s (100 k-points, spin-polarised) on 4 vCPUs (AMD EPYC), summing to 6.4 min.", "r²SCAN+U single point, 2 runs (20 atoms, spin-polarised, light settings): 13 s (80 k-points) and 14 s (96 k-points) on 16 vCPUs (AMD EPYC).", "r²SCAN+U search for the lowest filling of the orbitals, 2 runs (10 atoms, 3×3×3 k-mesh, spin-polarised, light settings): 5.0 to 7.4 min each on 4 vCPUs (AMD EPYC).", "r²SCAN+U single point (10 atoms, 100 k-points, spin-polarised): 65 s on 4 vCPUs (AMD EPYC).", "r²SCAN+U relaxation, 2 runs (10 atoms, 100 k-points, spin-polarised): 18 s (9 steps) and 22 s (6 steps) on 16 vCPUs (AMD EPYC).", "r²SCAN+U single point with band energies, 2 runs (10 atoms, 360 k-points): 8 s (bands at 89 k-points) and 9 s (bands at 154 k-points) on 16 vCPUs (AMD EPYC).", "r²SCAN+U single point with band energies (10 atoms, 360 k-points, bands at 55 k-points): 17 s on 4 vCPUs (AMD EPYC).", "Together these used 1.7 vCPU-hours."]}}